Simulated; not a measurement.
{"formula": "Te", "space_group": "P3_121", "property": "surface energy and band edges", "of": {"face": "(1 1 -2 0)", "terminations": ["2 Te, with Te at 1.77 Å beneath it as cut", "Te, with 2 Te at 1.77 Å beneath it as cut"]}, "method": {"name": "r²SCAN+rVV10 on a slab, with HSE06 for the band edges that are marked so", "program": "dft", "known_error": "In our tests on ten faces, ionisation energies were on average 0.4 eV off in HSE06 and 0.8 in r²SCAN, and up to 1.1 and 1.7 too low (MgO), and seven faces' affinities 0.3 and 0.4 eV off on average, and up to 0.9 and 1.2; the surface energy is untested."}, "notes": ["Layers, chains or molecules can stay where the learned potential left them, with forces under the limit, so the outer atoms' moves are unsure.", "The cut breaks no bond between nearest neighbours.", "The slab's two sides differ, so its energy and stress are their means, and any pair of numbers is in the order of the terminations.", "The slab is bare and stoichiometric. A learned potential (PET-OMat) chose its cut and starting positions, from which r²SCAN+rVV10 relaxed it, with its middle held. A reconstruction may have been missed.", "The remaining notes are on the crystal's structure and ground state.", "The ground state's two gaps alone don't show whether spin–orbit coupling has inverted the bands.", "With spin–orbit coupling a gap in r²SCAN+rVV10 is usually too narrow, unless the bands are inverted, so it needn't be nearer the real one than the gap without."], "caution": "Some of these results are doubtful; see the notes after them.", "structure": {"cell": {"a": 4.466, "c": 5.949}, "sites": [["Te", "3a", 0.2649, 0, "1/3"]], "relaxed_in": "r²SCAN+rVV10", "starting_structure": "a measured one from the Crystallography Open Database", "slab": {"atoms": 30, "thickness_A": 22.3, "surface_cell": {"a": 5.95, "b": 7.74, "gamma": 90.0}}}, "values": {"mean_surface_energy_J_per_m2": 0.27, "ionisation_energy_eV": [4.66, 4.86], "electron_affinity_eV": [4.35, 4.54], "ionisation_energy_hse06_eV": [4.81, 5.01], "electron_affinity_hse06_eV": [4.2, 4.41], "mean_tensile_surface_stress_averaged_over_directions_N_per_m": 0.2, "outer_atoms_move_out_from_slab_middle_A": [{"Te": -0.07}, {"Te": -0.1}]}, "measured": ["Measured on Te (P3121): electron affinity 4.6 eV.", "Measured on Te (P3121): electron affinity 4.44 eV (298 K).", "Measured on Te (P3121): ionisation energy 4.9 eV (sum of gap and electron affinity).", "Measured on Te (P3121): ionisation energy 4.9 eV (photoemission threshold)."], "ground_state": {"method": "r²SCAN+rVV10", "program": "dft", "energy_above_hull_meV_per_atom": 0, "magnetic_order": "none"}, "notes_on_the_results": {"notes": ["The values leave out spin–orbit coupling, which takes the crystal's gap from 0.31 to 0.13 eV, and can move both band edges. If it inverts the bands, the real face may have states that cross the gap.", "The remaining notes are on the crystal's structure and ground state.", "Learned potentials relaxed some other structures of this formula and put them higher, and DFT didn't calculate them, so one may still be lower.", "In r²SCAN+rVV10, a gap as narrow as this crystal's is often half the real one, or less."]}, "run_times": {"this_property": ["The learned potential PET-OMat, first guess at the structure, which DFT may not use (3 atoms): 10 s on 4 vCPUs (AMD EPYC).", "The learned potential PET-OMat, screening and relaxations of candidate slabs, 3 runs (at most 128 atoms): from 44 s (1 face) to 2.3 min (12 faces) on 16 vCPUs, summing to 3.8 min.", "r²SCAN+rVV10 relaxation in a fixed cell, 6 runs (cell with vacuum): from 36 s (12 atoms, 20 k-points, 3 steps) to 7.0 min (21 atoms, 15 k-points, 7 steps) on 16 vCPUs, summing to 18 min.", "r²SCAN+rVV10 single point, 7 runs: from 11 s (3 atoms, 315 k-points) to 3.4 min (21 atoms, 9 k-points, cell with vacuum) on 4 vCPUs, summing to 7.8 min.", "r²SCAN+rVV10 single point, 6 runs (cell with vacuum): from 37 s (21 atoms, 28 k-points) to 2.8 min (30 atoms, 20 k-points) on 16 vCPUs, summing to 7.7 min.", "r²SCAN+rVV10 single point with band energies, 3 runs (cell with vacuum): from 63 s (21 atoms, 28 k-points, bands at 35 k-points) to 2.5 min (30 atoms, 20 k-points, bands at 29 k-points) on 16 vCPUs, summing to 5.5 min.", "r²SCAN+rVV10 single point with band energies, 2 runs (3 atoms, bands at 1 k-point): 12 s (240 k-points) and 13 s (144 k-points) on 4 vCPUs.", "HSE06 single point with band energies (3 atoms, 144 k-points, bands at 3 k-points): 17 s on 16 vCPUs (AMD EPYC).", "HSE06 single point, 3 runs (cell with vacuum): from 7.4 min (12 atoms, 12 k-points) to 12 min (15 atoms, 12 k-points) on 16 vCPUs (Intel Xeon), summing to 28 min.", "Together these used 17 vCPU-hours.", "These runs were for 3 cuts of its faces together."]}}